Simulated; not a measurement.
{"property": "binding energies and charge levels of a defect pair", "host": "wurtzite ZnO", "formula": "ZnO", "space_group": "P6_3mc", "defect": "Na on a site of Zn next to an interstitial Li", "symbol": "Na_Zn–Li_i", "method": "The defects' values and the gaps are calculated by DFT, and not measured. The main ones are the hybrid HSE06's, with PBE0's and r²SCAN's beside them where those were obtained. The program is the DFT code, a plane-wave PAW code, at 420 eV, with one mean-value k-point in each supercell. In every functional the cell is held at r²SCAN's lattice, and the host's sites and the distances between them are r²SCAN's. At each charge r²SCAN relaxed many starts in the small cell (sites, bonds made or broken, spins and random moves), and the best of those in the main cell. HSE06 then relaxed the best few at the charges that might be stable, with further starts where a carrier might settle on one atom. PBE0, whose gap is wider, relaxed HSE06's lowest states again. Charged cells have Kumagai and Oba's correction (Phys. Rev. B 89, 195205), by our own code, with the static permittivity. Band edges are the perfect crystal's in the same functional, a hybrid's from a coarse mesh plus r²SCAN's change to a fine one, and they aren't shifted to the measured gap. As a check of the size, r²SCAN's lowest structures were relaxed again in the large cell. There is no spin–orbit coupling, dispersion term or vibrational energy. Each run's spin is collinear and fixed. Open shells with no net spin were tried only on dangling bonds in a covalent crystal, or where some moments had turned over by themselves. Holes on separate anions were mostly tried only with parallel spins, so their net spin is undecided.", "known_error": "Against 60 measured levels of pairs, most of them in Si and none a deep one in an oxide, this method's HSE06 missed by 0.09 eV on average and by at most 0.42, so close levels or spins may be in the wrong order, and 14 of the 60 came out metastable or at or beyond a band's edge. Against 18 measured binding energies HSE06 missed by 0.21 eV on average and by at most 0.74, nearly always binding too strongly. Other functionals' values weren't checked against measurements. Levels in wide-gap oxides and nitrides are probably less sure, since they move with the share of exact exchange. The large cell moved about 95% of r²SCAN's levels and bindings by 0.09 eV or less, though it tends to move a layered host's further. Searching 61 defects again, with three times the random moves, found a lower state in HSE06 for 5 of them, by 0.2 to 0.5 eV, and at 7 of 183 stable charges.", "definitions": "The two parts are nearest neighbours of their kinds of site, and an interstitial lies beside its partner or on an atom beside it. A binding energy is the separate parts' energy less the pair's, so it's positive where they attract. At a fixed charge the parts share it in the cheapest way that their counted states allow, which may leave a hole (h⁺) or an electron (e⁻) to the crystal. At a given Fermi level each has its own stable charge, and electrons come and go at that level. A neutral defect is the lowest of its neutral state and its charged ones with their carriers given to the crystal, at the band's edge or self-trapped. Each charge has the lowest sites, shape and spin that were found for it, so a level may join states on unlike sites. Levels are thermodynamic. Stable charges, structures and unlabelled values are HSE06's. A level at or just beyond an edge is of a localised state, and may lie inside the real gap, above all where HSE06's is too narrow. Another functional's values are for the same charges, from its own valence band, and may lie outside its own gap. They're left out where no such state was obtained in it, or its lowest isn't counted. A state isn't counted if a carrier has over 30% of its weight spread on the far half of the atoms, so shallow, hydrogen-like levels are missing, and such a donor or acceptor shows as charged across the gap. Nor is one in which the host breaks down at an extreme charge, by joining its anions with more holes than the parts bring or by further atoms leaving their sites, though most that have a milder charge's shape do count, as do most pairs with v_O at +2. Such states weren't searched in full. A state's energy is its cell's less the perfect cell's, with its electrons exchanged at the valence band's top and no reservoir for its atoms. Its nearest atoms are in Å from its middle. An atom's moment is the spin in its share of the cell, which can be a neighbour's dangling bond's. A small v is a vacancy.", "notes_with_values_in_HSE06_unless_they_name_another_method": ["Some of these results are doubtful; see the notes after them."], "band_gap_eV": {"HSE06": 2.53, "PBE0": 3.21, "r2SCAN": 1.24}, "binding_energies": {"at_fixed_charge": [{"reaction": "Na_Zn(-1) + Li_i(+1) → Na_Zn–Li_i(0)", "binding_eV": {"HSE06": 0.66, "PBE0": 0.66, "r2SCAN": 0.63, "r2SCAN_in_the_large_cell": 0.62}}], "by_fermi_level_in_HSE06": [{"fermi_level": "the valence band's top", "reaction": "Na_Zn(-1) + Li_i(+1) → Na_Zn–Li_i(0)", "binding_eV": {"HSE06": 0.66}}, {"fermi_level": "mid-gap", "reaction": "Na_Zn(-1) + Li_i(+1) → Na_Zn–Li_i(0)", "binding_eV": {"HSE06": 0.66}}, {"fermi_level": "the conduction band's bottom", "reaction": "Na_Zn(-1) + Li_i(+1) → Na_Zn–Li_i(0)", "binding_eV": {"HSE06": 0.66}}], "between_neutral_defects_in_HSE06": {"binding_eV": {"HSE06": 3.19}, "with_their_carriers_in_the_crystal": ["Na_Zn(-1)", "Li_i(+1)"]}}, "stable_charges_in_HSE06": [0], "charge_transition_levels": [], "parts_alone": {"Na_Zn": {"stable_charges_in_HSE06": [-1], "charge_transition_levels": []}, "Li_i": {"stable_charges_in_HSE06": [1], "charge_transition_levels": []}}, "states": [{"method": "HSE06", "charge": 0, "stable_for_fermi_levels_eV": [0.0, 2.53], "net_spin_μB": 0, "structure": "One Li lies between the sites, with 3 O at 1.86 to 1.93 Å, 1 Na at 2.40 Å and 5 Zn at 2.43 to 2.53 Å. One Na lies on a 4-fold site of Zn, with 4 O at 2.12 to 2.26 Å and 1 Li at 2.40 Å. Those two atoms are 2.40 Å apart.", "energy_eV": {"HSE06": 1627.095}, "of_which_Kumagai_Oba_correction_eV": 0, "nearest_atoms": ["Li 0.00 0.99 -0.68", "Na 0.00 -0.99 0.68", "O 1.65 0.28 -0.19", "O -1.65 0.28 -0.19", "O 0.00 2.84 -0.13", "O 0.00 -2.93 -0.19", "O 0.00 -0.80 2.81", "Zn 1.74 2.08 0.61", "Zn -1.75 2.07 0.61", "Zn 1.73 0.12 -2.17", "Zn -1.73 0.12 -2.17", "Zn 0.00 3.03 -2.16", "O 0.00 -0.75 -2.66"], "next_state_found": {"method": "HSE06", "higher_by_eV": {"HSE06": 0.02}, "net_spin_μB": 0, "structure": "One Li lies between the sites, with 4 O at 1.84 to 1.93 Å, 1 Na at 2.00 Å and 3 Zn at 2.40 to 2.41 Å. One Na lies 0.65 Å from a 4-fold site of Zn, with 1 Li at 2.00 Å and 4 O at 2.06 to 2.29 Å. Those two atoms are 2.00 Å apart."}}], "search": {"charges_tried": [-2, -1, 0, 1], "r2SCAN_relaxations_in_the_small_cell": 172, "r2SCAN_relaxations_in_the_main_cell": 11, "HSE06_relaxations": 9}, "host_crystal": {"lattice": "relaxed in r²SCAN", "primitive_cell_Å": ["3.2351 0.0000 0.0000", "-1.6176 2.8017 0.0000", "0.0000 0.0000 5.2112"], "atoms_Å": ["Zn 0.0000 1.8678 5.2096", "Zn 1.6176 0.9339 2.6040", "O 0.0000 1.8678 1.9767", "O 1.6176 0.9339 4.5823"], "static_permittivity_in_r2SCAN_xx_yy_zz": [8.8, 8.8, 9.7], "supercells": {"small": {"atoms": 72, "nearest_image_Å": 10}, "main": {"atoms": 140, "nearest_image_Å": 12.4, "matrix": [[2, 4, -1], [1, -3, -1], [-4, -3, -1]], "k_point": [0.23, -0.23, 0.25]}, "large": {"atoms": 280, "nearest_image_Å": 16}}}, "notes_on_the_results": {"notes_with_values_in_HSE06_unless_they_name_another_method": ["Na_Zn(+1) has a state whose carrier is too diffuse for this cell (37% of it is on the far half of the atoms), which isn't counted. As the cell gives it, it would be stable by up to 0.08 eV, so a level near that band may be missing.", "Na_Zn(0) has a state whose carrier is too diffuse for this cell (36% of it is on the far half of the atoms), which isn't counted. As the cell gives it, it would be stable by up to 0.20 eV, so a level near that band may be missing.", "HSE06 localised no hole on Na_Zn, so a deep level is probably missing. Published DFT with a correction for holes (Lany and Zunger, 2009, arXiv:0905.0018) puts the hole on one O, and (0/-1) at 0.79 eV above the valence band. If so, bindings between neutral defects or at a Fermi level under that one may be off by up to that much."]}, "run_times": ["search of many r²SCAN relaxations, four at a time, in the small cell, 7 runs (72 to 73 atoms): 316 to 1,064 s each on 16 vCPUs (AMD EPYC).", "r²SCAN relaxation, in the main cell, 12 runs: 40 to 125 s each on 8 vCPUs (AMD EPYC).", "HSE06 band edges, in the primitive cell (4 atoms): 8 s on 32 vCPUs (AMD EPYC).", "r²SCAN band edges, in the primitive cell, 2 runs (4 atoms): 5 to 10 s each on 32 vCPUs (AMD EPYC).", "HSE06 relaxation, in the main cell, 10 runs: 5 to 27 s each on one H100.", "r²SCAN relaxation, in the large cell: 57 s on 32 vCPUs (AMD EPYC).", "r²SCAN relaxation, in the large cell: 6 s on one H100.", "PBE0 relaxation, in the main cell, 2 runs: 5 to 6 s each on one H100.", "PBE0 band edges, in the primitive cell (4 atoms): 7 s on 32 vCPUs (AMD EPYC)."]}